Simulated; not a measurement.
{"material": "HfO2 with Ba on 3.12% of the cation sites and Ta on 6.25% of the cation sites, stress-free", "series": ["Fluorite oxides with 1 Ba on cation sites and 2 Ta on cation sites, in a cell of 32 formula units, stress-free: the host changes", "HfO2 with 1 X on cation sites and 2 Ta on cation sites, in a cell of 32 formula units, stress-free: the element X changes", "HfO2 with n Ba on cation sites and 2n Ta on cation sites, in a cell of 32 formula units, stress-free: the number n changes"], "method": "Plane-wave PAW DFT in our DFT code, with static nuclei, in a neutral periodic cell of 32 formula units, Hf29Ta2BaO64. Structures were searched with the learned potential PET-MAD, which also proposed the steps, and relaxed on r²SCAN+rVV10's forces at the k-point (¼, ¼, ¼). Values in r²SCAN, PBEsol and LDA are each relaxed again in that functional, on its own lattice, and HSE06's are single points on the r²SCAN+rVV10 structures. Energies, gaps and charges are taken on four k-points that include Γ, after a search for lower electronic states, which also tries spin in the main method, and in the others if the gap is narrow. A gap is between the last filled and the first empty level there, a defect's included. The smooth cutoff is centred at 570 eV, or 510 eV in HSE06. The cell's edges are free and its angles held. The polar phase's long axis is a, its polar and spacer layers alternate along b, and its polar axis is c. Space groups are those of the pure oxides. The starting state was tested for a plateau by relaxing its atoms further, towards 0.001 eV/Å, and then its cell if they moved, and any fall of over 0.5 meV per formula unit was kept. The reversed states and any minimum on a route weren't tested so. The cations are in one fixed quasi-random arrangement. VASP 6.6.1 repeated the r²SCAN+rVV10 points at (¼, ¼, ¼) and 600 eV. Coordinations are Hoppe's effective ones, with their weighted bond lengths. The dopants' and vacancies' sites aren't searched again in the reversed state, so it can differ in energy. Uniform reversal is a climbing elastic band on which the rows of anions along c are held in step, as is the ions' net shift along a and b. The atoms are otherwise free. A barrier is its top over the starting state. That top wasn't tested for a second unstable direction, so a lower way may lie beside it. The polarisation is half the charge that a reversal moves along c, by Berry phases. Those phases, and the images' and the reversed state's energies, are at (¼, ¼, ¼). The steepest slope is the field along c at which the band's own path would run downhill throughout. Nothing is relaxed in a field, so it only estimates the intrinsic coercive field. Real films switch by nuclei and moving walls, at lower fields. The free path holds no atoms, and its barrier depends on the cell's size. It was searched with PET-MAD, on which its way between the saddles rests. The other methods have only the saddle that is highest in the main one.", "known_errors": ["The checks against measurements give mean differences, for r²SCAN+rVV10 unless another method is named. Our marks were set beforehand. A value's is in brackets, and changes between compositions or stresses have to be within 50% of their size, with 80% going the right way.", "The polarisation by the tetragonal route, against spontaneous ones inferred from Y-doped HfO2 films: 12% off on 3 values (mark 20%). This met our marks.", "That polarisation, against √3 times the remanent one of (111) HfO2 films with Ce, Y or Zr: 2.1 times as large on 5 values (mark 20%); the changes are 46% off; 2 of 2 go the right way. This missed our marks. A remanent value counts only the part of a film that is polar and switches.", "The steepest slope of a uniform reversal's energy against its polarisation, on the route where it's least, against the coercive fields along c of (111) HfO2 films with Ce, Y or Zr: 7.7 times as large on 5 values (mark 50%). This missed our marks. Films switch by nuclei and moving walls.", "Barriers have no measured values. Other dopants weren't checked, nor the effects of vacancies or strain.", "VASP's r²SCAN+rVV10 differs by 4% on 22 barriers (of 74 meV per formula unit on average).", "In undoped crystals, on 24 barriers (of 106 meV per formula unit on average), the differences from the RPA are 5% for r²SCAN+rVV10, 7% for r²SCAN, 5% for PBEsol, 9% for LDA and 12% for HSE06.", "The free path is searched twice, the second time harder, and the lower sound one is kept. ", "Our DFT code warns that the Berry phases' mesh is coarse, but 2×2×4 k-points changed 15 polarisations by 0.3% at most.", "Another quasi-random arrangement of the dopants changed 48 uniform barriers by 11% on average, and 37 meV per formula unit at most."], "starting_state": {"r²SCAN+rVV10": {"a_b_c_A": [5.249, 5.038, 5.064], "volume_per_cation_site_A3": 33.48, "by_element": {"Ta": {"coordination": 6.7, "bond_A": 2.05, "bader_charge_e": 3.04}, "Hf": {"coordination": 6.7, "bond_A": 2.132, "bader_charge_e": 2.73}, "Ba": {"coordination": 7.0, "bond_A": 2.482, "bader_charge_e": 1.54}, "O": {"coordination": 3.3, "bond_A": 2.125, "bader_charge_e": -1.36}}, "mean_anion_shifts_from_fluorite_A": {"tetragonal_along_a": 0.355, "polar_along_c": 0.29, "antipolar_along_c": 0.289}}, "gap_eV": {"r²SCAN+rVV10": 3.85, "HSE06": 4.98}}, "uniform_reversal": {"by the tetragonal structure": {"motion": "The threefold oxygens go back through their fluorite sites, and the same layers end polar.", "barrier_meV_per_formula_unit": {"r²SCAN+rVV10": 70.8, "PBEsol": 65.6, "LDA": 65.8, "HSE06": 64.0, "r²SCAN+rVV10 in VASP": 74.7}, "polarisation_uC_per_cm2": {"r²SCAN+rVV10": 54.0, "r²SCAN": 51.5, "PBEsol": 54.1, "LDA": 56.8}, "steepest_slope_as_a_field_there_and_back_MV_per_cm": {"r²SCAN+rVV10": [15.5], "PBEsol": [14.7, 14.7], "LDA": [15.7, 16.1]}, "reversed_state's_energy_meV_per_formula_unit": {"r²SCAN+rVV10": -7.4, "r²SCAN": -7.4, "PBEsol": -6.7, "LDA": -6.8}, "no_field": "In r²SCAN the band takes another way, or is too irregular for one.", "r²SCAN+rVV10": {"band": "It began as a straight one by the undistorted tetragonal structure, since a band by way of the relaxed tetragonal minimum was higher.", "anions'_mean_travel_against_the_cations_A": 0.579, "effective_charge_of_an_anion_over_that_travel_e": -1.95, "images": {"charge_switched_uC_per_cm2": [0.0, 6.9, 13.9, 21.8, 31.1, 41.1, 53.4, 65.6, 76.9, 86.0, 93.6, 100.8, 107.9], "energy_meV_per_formula_unit": [0.0, 8.0, 27.7, 51.1, 67.2, 70.5, 68.6, 70.9, 63.8, 44.8, 20.5, 0.7, -7.4], "largest_force_left_eV_per_A": 0.03}}, "top": {"r²SCAN+rVV10": {"a_b_c_A": [5.237, 5.073, 5.062], "volume_per_cation_site_A3": 33.62, "by_element": {"Ta": {"coordination": 5.0, "bond_A": 1.971, "bader_charge_e": 3.01}, "Hf": {"coordination": 6.3, "bond_A": 2.127, "bader_charge_e": 2.73}, "Ba": {"coordination": 7.9, "bond_A": 2.514, "bader_charge_e": 1.53}, "O": {"coordination": 3.1, "bond_A": 2.119, "bader_charge_e": -1.36}}, "mean_anion_shifts_from_fluorite_A": {"tetragonal_along_a": 0.29, "polar_along_c": -0.055, "antipolar_along_c": -0.05}}, "gap_eV": {"r²SCAN+rVV10": 4.27, "HSE06": 5.43}}}, "with the layers changing roles": {"motion": "The spacer layers turn polar as the polar ones turn into spacers. Halfway is the Pbcn structure, or the tetragonal one where the antipolar shift vanishes.", "barrier_meV_per_formula_unit": {"r²SCAN+rVV10": 71.7, "r²SCAN": 45.8, "PBEsol": 69.4, "HSE06": 34.9, "r²SCAN+rVV10 in VASP": 79.9}, "HSE06_along_the_band": {"about": "The r²SCAN+rVV10 top is image 4, where the start is 0. HSE06 was run on each inner image whose r²SCAN+rVV10 energy over the start is positive and exceeds 80% of HSE06's at that top, and its highest counts as its top. Its own path wasn't relaxed.", "energy_by_image_meV_per_formula_unit": {"2": 25.3, "3": 34.9, "4": 30.5, "5": 8.0, "6": -12.7, "7": -1.9, "8": 15.3, "9": 23.4, "10": 18.4}}, "polarisation_uC_per_cm2": {"r²SCAN+rVV10": 53.8, "r²SCAN": 51.4, "PBEsol": 53.9, "LDA": 56.6}, "steepest_slope_as_a_field_there_and_back_MV_per_cm": {"r²SCAN+rVV10": [14.1, 11.8], "r²SCAN": [10.8, 14.3], "PBEsol": [13.4, 11.5]}, "reversed_state's_energy_meV_per_formula_unit": {"r²SCAN+rVV10": -0.2, "r²SCAN": -0.6, "PBEsol": -0.1, "LDA": 0.3}, "no_field": "In LDA the band takes another way, or is too irregular for one.", "antipolar_shift_near_halfway_A": {"r²SCAN+rVV10": 0.39, "r²SCAN": 0.4, "PBEsol": 0.39, "LDA": 0.31}, "r²SCAN+rVV10": {"anions'_mean_travel_against_the_cations_A": 0.577, "effective_charge_of_an_anion_over_that_travel_e": -1.95, "images": {"charge_switched_uC_per_cm2": [0.0, 10.0, 20.7, 30.1, 38.3, 48.3, 53.5, 59.5, 67.8, 76.5, 86.8, 97.6, 107.7], "energy_meV_per_formula_unit": [0.0, 14.3, 45.2, 65.8, 71.8, 64.7, 56.0, 59.4, 63.6, 58.7, 40.2, 13.6, -0.2], "largest_force_left_eV_per_A": 0.08}}, "top": {"r²SCAN+rVV10": {"a_b_c_A": [5.52, 5.006, 5.13], "volume_per_cation_site_A3": 35.44, "by_element": {"Ta": {"coordination": 6.1, "bond_A": 2.016, "bader_charge_e": 3.05}, "Hf": {"coordination": 5.8, "bond_A": 2.088, "bader_charge_e": 2.73}, "Ba": {"coordination": 6.7, "bond_A": 2.501, "bader_charge_e": 1.54}, "O": {"coordination": 2.8, "bond_A": 2.084, "bader_charge_e": -1.36}}, "mean_anion_shifts_from_fluorite_A": {"tetragonal_along_a": 0.472, "polar_along_c": 0.095, "antipolar_along_c": 0.307}}, "gap_eV": {"r²SCAN+rVV10": 4.41, "HSE06": 5.55}}}, "across the cation planes": {"motion": "The threefold oxygens go on through a plane of cations, by the Pbcm structure. That moves charge the opposite way to the other two routes.", "barrier_meV_per_formula_unit": {"r²SCAN+rVV10": 147.9, "r²SCAN": 158.7, "PBEsol": 146.4, "LDA": 144.0, "HSE06": 174.1, "r²SCAN+rVV10 in VASP": 151.3}, "polarisation_uC_per_cm2": {"r²SCAN+rVV10": 67.4, "r²SCAN": 69.1, "PBEsol": 67.3, "LDA": 66.7}, "steepest_slope_as_a_field_there_and_back_MV_per_cm": {"r²SCAN+rVV10": [17.4, 18.2], "r²SCAN": [18.0, 19.3], "PBEsol": [18.0, 18.6], "LDA": [19.0, 19.0]}, "reversed_state's_energy_meV_per_formula_unit": {"r²SCAN+rVV10": -0.3, "r²SCAN": -0.7, "PBEsol": -0.2, "LDA": 0.2}, "r²SCAN+rVV10": {"anions'_mean_travel_against_the_cations_A": 0.689, "effective_charge_of_an_anion_over_that_travel_e": -2.04, "images": {"charge_switched_uC_per_cm2": [0.0, 8.0, 19.6, 33.8, 50.2, 68.5, 87.9, 104.6, 117.7, 127.7, 134.7], "energy_meV_per_formula_unit": [0.0, 10.4, 46.6, 95.8, 134.1, 148.0, 131.3, 90.0, 44.4, 10.0, -0.3], "largest_force_left_eV_per_A": 0.04}}, "top": {"r²SCAN+rVV10": {"a_b_c_A": [5.274, 4.957, 5.029], "volume_per_cation_site_A3": 32.87, "by_element": {"Ta": {"coordination": 5.8, "bond_A": 2.0, "bader_charge_e": 3.01}, "Hf": {"coordination": 6.3, "bond_A": 2.122, "bader_charge_e": 2.71}, "Ba": {"coordination": 7.1, "bond_A": 2.528, "bader_charge_e": 1.53}, "O": {"coordination": 3.0, "bond_A": 2.103, "bader_charge_e": -1.35}}, "mean_anion_shifts_from_fluorite_A": {"tetragonal_along_a": 0.366, "polar_along_c": 0.638, "antipolar_along_c": 0.636}}, "gap_eV": {"r²SCAN+rVV10": 3.98, "HSE06": 5.06}}}}, "easiest_uniform_route": {"r²SCAN+rVV10": "by the tetragonal structure or with the layers changing roles (within 2 meV)", "PBEsol": "by the tetragonal structure", "LDA": "by the tetragonal structure", "HSE06": "with the layers changing roles", "r²SCAN+rVV10 in VASP": "by the tetragonal structure"}, "lowest_free_path_found": {"search": "PET-MAD relaxed 14 paths, towards 3 reversed states. The one that was kept, by its r²SCAN+rVV10 top, began as the route across the cation planes, taken by single rows of oxygen. It has 8 high summits in PET-MAD, of which r²SCAN+rVV10 refined 1.", "barrier_meV_per_formula_unit": {"r²SCAN+rVV10": 51.1, "PBEsol": 48.0, "LDA": 51.0, "r²SCAN+rVV10 in VASP": 52.3}, "PET-MAD": {"deepest_well_on_the_way_under_both_polar_states_meV_per_formula_unit": 11}, "r²SCAN+rVV10": {"barrier_eV_per_cell": 1.64, "barrier_over_the_lowest_uniform_one": 0.72, "rows_of_oxygen_at_the_top": {"under a fifth of the way": 4, "on their way": 4, "over four fifths of the way": 0}}, "top": {"r²SCAN+rVV10": {"a_b_c_A": [5.245, 5.005, 5.1], "volume_per_cation_site_A3": 33.47, "by_element": {"Ta": {"coordination": 6.6, "bond_A": 2.043, "bader_charge_e": 3.03}, "Hf": {"coordination": 6.5, "bond_A": 2.125, "bader_charge_e": 2.72}, "Ba": {"coordination": 7.0, "bond_A": 2.503, "bader_charge_e": 1.54}, "O": {"coordination": 3.2, "bond_A": 2.117, "bader_charge_e": -1.35}}, "mean_anion_shifts_from_fluorite_A": {"tetragonal_along_a": 0.341, "polar_along_c": 0.443, "antipolar_along_c": 0.444}}, "gap_eV": {"r²SCAN+rVV10": 4.05, "HSE06": 5.18}}}, "changes": {"from": "HfO2, stress-free", "the barrier to uniform reversal by the tetragonal structure, in meV per formula unit": {"r²SCAN+rVV10": -14.8, "PBEsol": -14.2, "LDA": -13.1, "HSE06": -16.2, "methods_agree_on_the_sign": "yes among these, but there is no value in r²SCAN"}, "the barrier to uniform reversal with the layers changing roles, in meV per formula unit": {"r²SCAN": -19.7, "HSE06": -17.1, "methods_agree_on_the_sign": "yes"}, "the barrier to uniform reversal across the cation planes, in meV per formula unit": {"r²SCAN+rVV10": -19.8, "r²SCAN": -23.3, "PBEsol": -24.1, "LDA": -22.2, "HSE06": -26.0, "methods_agree_on_the_sign": "yes"}, "the barrier on the lowest free path found, in meV per formula unit": {"r²SCAN+rVV10": -9.8, "PBEsol": -12.0, "LDA": -8.7, "methods_agree_on_the_sign": "yes"}, "the polarisation that reverses by the tetragonal structure, in μC/cm²": {"r²SCAN+rVV10": 0.1, "r²SCAN": -0.7, "PBEsol": -0.3, "LDA": -0.1, "methods_agree_on_the_sign": "too close to tell"}, "the polarisation that reverses across the cation planes, in μC/cm²": {"r²SCAN+rVV10": -0.8, "r²SCAN": -0.2, "PBEsol": -0.4, "LDA": -0.7, "methods_agree_on_the_sign": "too close to tell"}}, "r²SCAN+rVV10_structure_at_the_top_by_the_tetragonal_structure": {"cell_A": [[10.475, 0.0, 0.0], [0.0, 10.146, 0.0], [0.0, 0.0, 10.124]], "fractional_positions": {"Ta": "0.9885 0.0033 0.0261; 0.4993 0.5017 0.5227", "Hf": "0.9911 0.0043 0.5250; 0.0027 0.2512 0.2739; 0.0049 0.2513 0.7796; 0.9916 0.5089 0.0290; 0.9901 0.4957 0.5203; 0.9972 0.7511 0.2740; 0.0122 0.7440 0.7743; 0.2524 0.0052 0.2719; 0.2510 0.9933 0.7702; 0.2506 0.2451 0.0245; 0.2401 0.2434 0.5240; 0.2499 0.4938 0.7694; 0.2554 0.7451 0.0175; 0.2406 0.7534 0.5179; 0.4944 0.0001 0.0213; 0.4958 0.9988 0.5220; 0.5075 0.2501 0.2678; 0.4980 0.2456 0.7684; 0.4992 0.4971 0.0165; 0.5031 0.7471 0.2755; 0.5028 0.7471 0.7706; 0.7463 0.0001 0.2752; 0.7520 0.0056 0.7739; 0.7460 0.2562 0.0224; 0.7469 0.2491 0.5226; 0.7495 0.4979 0.2719; 0.7573 0.5080 0.7763; 0.7407 0.7496 0.0262; 0.7522 0.7510 0.5257", "Ba": "0.2499 0.5020 0.2712", "O": "0.1504 0.1321 0.1499; 0.0962 0.1086 0.3921; 0.1456 0.1266 0.6529; 0.0907 0.1041 0.9010; 0.0911 0.3683 0.1289; 0.1245 0.3527 0.4105; 0.0873 0.3851 0.6549; 0.1622 0.3467 0.8807; 0.1226 0.6529 0.1310; 0.0869 0.6341 0.4121; 0.1587 0.6350 0.6542; 0.0993 0.6002 0.8873; 0.0801 0.8961 0.1428; 0.1541 0.8644 0.3796; 0.0952 0.8784 0.6398; 0.1584 0.8554 0.8838; 0.4023 0.1165 0.1520; 0.3459 0.1409 0.3933; 0.3959 0.1183 0.6478; 0.3457 0.1250 0.8950; 0.3742 0.3591 0.1202; 0.4226 0.3824 0.3987; 0.3382 0.3746 0.6299; 0.4081 0.3876 0.8720; 0.4074 0.6380 0.1297; 0.3737 0.6507 0.4161; 0.4122 0.6059 0.6539; 0.3501 0.6285 0.8878; 0.3355 0.8802 0.1359; 0.4045 0.8959 0.3808; 0.3473 0.8683 0.6424; 0.4059 0.8787 0.8883; 0.6521 0.1314 0.1493; 0.5986 0.1113 0.3943; 0.6473 0.1250 0.6484; 0.5955 0.1251 0.8976; 0.6070 0.3818 0.1437; 0.6571 0.3573 0.3854; 0.5861 0.3717 0.6335; 0.6538 0.3745 0.8894; 0.6463 0.6308 0.1531; 0.6002 0.6037 0.3964; 0.6530 0.6203 0.6434; 0.6044 0.6245 0.8959; 0.5921 0.8763 0.1399; 0.6533 0.8562 0.3839; 0.5949 0.8677 0.6346; 0.6564 0.8714 0.8863; 0.9013 0.1233 0.1440; 0.8478 0.1309 0.3947; 0.8981 0.1335 0.6479; 0.8465 0.1319 0.8989; 0.8495 0.3764 0.1402; 0.8948 0.3844 0.3848; 0.8370 0.3854 0.6362; 0.9035 0.3858 0.8888; 0.8866 0.6270 0.1505; 0.8449 0.6314 0.3952; 0.9022 0.6311 0.6475; 0.8531 0.6381 0.8975; 0.8393 0.8837 0.1357; 0.8985 0.8843 0.3908; 0.8440 0.8848 0.6416; 0.9132 0.8891 0.8921"}}, "notes_on_the_results": {"doubts": ["In r²SCAN the band by the tetragonal structure settled on another way than in r²SCAN+rVV10, so its top (65.8 meV per formula unit) isn't counted as this route's barrier."]}, "run_times": ["tighter r²SCAN+rVV10 relaxations of the phases in our DFT code, 15 runs (96 atoms): 74 to 139 s each on 8 vCPUs (AMD EPYC 9755).", "one route's r²SCAN+rVV10 relaxations and elastic bands in our DFT code, with starts and steps from PET-MAD, 4 runs (96 atoms): 729 to 1,635 s each on 8 vCPUs (AMD EPYC 9755).", "a search for paths with PET-MAD, and its r²SCAN+rVV10 saddles in our DFT code, 2 runs (96 atoms): 1,405 to 2,281 s each on 16 vCPUs (Intel Xeon 6975P-C, Intel Xeon Platinum 8259CL).", "r²SCAN+rVV10 single points in our DFT code, with a search for lower electronic states and Bader charges (96 atoms): 2,289 s on 8 vCPUs (AMD EPYC 9755).", "the phases, bands and saddle relaxed again in r²SCAN, in our DFT code, with steps from PET-MAD (96 atoms): 4,613 s on 8 vCPUs (AMD EPYC 9755).", "tighter r²SCAN relaxations of the phases in our DFT code (96 atoms): 487 s on 8 vCPUs (AMD EPYC 9755).", "r²SCAN single points in our DFT code, with a search for lower electronic states (96 atoms): 1,341 s on 8 vCPUs (AMD EPYC 9755).", "the phases, bands and saddle relaxed again in PBEsol, in our DFT code, with steps from PET-MAD (96 atoms): 2,006 s on 8 vCPUs (AMD EPYC 9755).", "tighter PBEsol relaxations of the phases in our DFT code (96 atoms): 254 s on 8 vCPUs (AMD EPYC 9755).", "PBEsol single points in our DFT code, with a search for lower electronic states (96 atoms): 349 s on 8 vCPUs (AMD EPYC 9755).", "the phases, bands and saddle relaxed again in LDA, in our DFT code, with steps from PET-MAD (96 atoms): 2,192 s on 8 vCPUs (AMD EPYC 9755).", "tighter LDA relaxations of the phases in our DFT code (96 atoms): 388 s on 8 vCPUs (AMD EPYC 9755).", "LDA single points in our DFT code, with a search for lower electronic states (96 atoms): 214 s on 8 vCPUs (AMD EPYC 9755).", "HSE06 single points in our DFT code, with a search for lower electronic states, 2 runs (96 atoms): 83 to 93 s each on one H100.", "r²SCAN+rVV10 single points in our DFT code, with a search for lower electronic states and Berry phases (96 atoms): 3,148 s on 8 vCPUs (AMD EPYC 9755).", "r²SCAN single points in our DFT code, with a search for lower electronic states and Berry phases (96 atoms): 3,341 s on 8 vCPUs (AMD EPYC 9755).", "PBEsol single points in our DFT code, with a search for lower electronic states and Berry phases (96 atoms): 869 s on 8 vCPUs (AMD EPYC 9755).", "LDA single points in our DFT code, with a search for lower electronic states and Berry phases (96 atoms): 786 s on 8 vCPUs (AMD EPYC 9755).", "r²SCAN+rVV10 single points in our DFT code, with a search for lower electronic states, 2 runs (96 atoms): 426 to 504 s each on 8 vCPUs (AMD EPYC 9755)."]}